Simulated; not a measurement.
{"title": "A matched pair for the selective deposition of Ru: RuO₄, with PhNMe₂ as the inhibitor, on Ru(0001) and on SiO₂", "precursor": "RuO₄ [ruthenium tetroxide]", "inhibitor": "PhNMe₂ [N,N-dimethylaniline]", "co-reactant": "H₂ [hydrogen]", "series": ["Selective deposition: RuO₄ [ruthenium tetroxide], after each inhibitor, on two surfaces. The first is bare Ru(0001), and the second is amorphous SiO₂ with 4.1 OH per nm²"], "method": "Plane-wave PAW DFT, on periodic slabs. Learned potentials quenched any glass and proposed the poses and paths, and r²SCAN+rVV10 refined the lowest, so it gives the structures, bond lengths and charges. The other functionals' energies are single points on those structures, with hybrids only where the slab has a gap. A lower pose or path may exist, and only a few sorts of first reaction were searched. On a layer those were up to three sorts at what is left of the surface, and one attack on the inhibitor.", "known_errors": "Such calculations failed our test of whether they predict a measured selectivity. A kinetic rule, which we fixed beforehand, turned their energies into a call of growth on one surface, on the other, or with no selectivity. It was right for 22 of 50 published cases (44%), where always saying “no selectivity” is right for 25. Of the 25 selective cases it got 6 and had 3 backwards, and it called 9 of the other 25 selective. Where all the functionals agreed it was right for 19 of 38. On 24 further cases it got 11, as does that same guess. This tests the slabs, the energies and that rule together, and says nothing of any one energy's accuracy. The simpler comparisons of rates that are given here weren't tested themselves, and neither they nor the methods' agreement should be read as a forecast of whether or where a film grows. Each surface is one small, ideal patch, which is taken to stay as it is. A rate is that of the most reactive site that was found, however scarce, so a face with few such sites can seem as reactive as one with many. Steps, grain boundaries, dirt, later reactions, the precursor's decomposition in the gas and the growth of nuclei are left out, so a ratio of first steps' rates isn't a film's selectivity. This method's transition states missed our check against measurements: r²SCAN+rVV10 put 18 of 19, mostly of small molecules on silicon and metals, lower against the gas than experiments do, and was off by 0.38 eV on average (76% of their mean size, or 3.7 decades in a rate at 250 °C), and rev-vdW-DF2 by 0.30 eV (59%). A second check judged r²SCAN+rVV10's mean errors by pass marks that we fixed beforehand. Its measurements are mostly of small molecules, and its desorptions mostly of weakly bound ones, near 200 K. The 55 free-energy barriers to desorption from metals were 22% off, mostly too high, which passes, but is no better than guessing one value for all (rev-vdW-DF2 was 30% off, mostly too low, and misses). Without Au and Ag r²SCAN+rVV10's error is 32%, which would miss. The 31 on bare oxides and graphite were 18% off, which passes (rev-vdW-DF2 was 29% off, and misses). The 20 prefactors of desorption were 1.5 decades off, mostly too high, which only just passes, but is no better than guessing one value for all. The 16 free-energy barriers to a first reaction on metals were 26% off, mostly too low, which misses (rev-vdW-DF2 was 26% off, mostly too low, and misses). The 14 free-energy barriers to a layer's decomposition on metals were 51% off, mostly too high, which misses, and is no better than guessing one value for all (rev-vdW-DF2 was 50% off, and misses). The worst was four times too high, in a perfect layer that left its fragments no free site, and 3 more layers gave no value. The 10 chances that a precursor reacts at a collision were 4.2 decades off, too high in 8, which misses, and is no better than guessing one value for all (rev-vdW-DF2 was 4.0 decades off, too high in 8, and misses). About half of those references are our estimates from the dose that saturates a face, whereas the calculation is for its best site. The 12 chances that H₂ or CH₄ reacts at a collision with a metal were 1.6 decades off, too high in 12, which passes (rev-vdW-DF2 was 1.0 decades off, too high in 10, and passes). The 43 full layers' densities were 27% off, which misses. On metals the outcome was right for 42 of 43 molecules that react on heating, and 18 of 27 that leave whole, which misses. Another 5 of its slowest cases hadn't ended. No rate was checked for a precursor of Mo, Ru or Hf, on a native oxide, or for any precursor on a layer. The SiO₂ slab isn't in its lowest form. The values here count from the slab as it was prepared, unless they say otherwise.", "definitions": "Energies are electronic ones, in eV, with no zero-point term. A binding energy, a top and a reaction energy count from the surface and the molecule apart, and are negative where they lie lower. A reaction's top is its highest saddle, or what stands in for one, and its products may lie higher still. Its barrier is that top above the whole molecule's bound state, as it's given. No barrier was searched between that state and the gas or a path's start, so the desorption barrier is taken as the binding's size. A reaction's values are those of the site where its path was followed, and its product may lie lower at another. A table of the fastest reaction's rates takes each method's own fastest at each temperature. But on a layer each reaction's way in from the gas was followed too, and gives the top where it's the harder step. A layer's loss counts from the intact layer, with any co-reactant apart. It's that of one of the better-held molecules, so a weaker one may go sooner, and the last ones later. A method that has no value for it is given r²SCAN+rVV10's in the fates. Those and the uptakes are a freshly dosed layer's, before any co-reactant. A star marks what is bound to the surface, and ·H a molecule or ligand that has taken up a hydrogen.", "rates": {"about": "Rates are by transition-state theory, from each named method's energies on r²SCAN+rVV10's structures, with a value for each temperature. The spread is the range of the methods' logarithms. rev-vdW-DF2 and optB88-vdW are close kin, so their agreement shows little. Gases are ideal, with their translation, rigid rotation, symmetry number and spin. Calculated vibrations are r²SCAN+rVV10's harmonic ones, of the whole molecule and of the surface's light atoms that it engages. A small imaginary one counts as real, and any under 50 cm⁻¹ is raised to that. Vibrations from the clean face are r²SCAN+rVV10's harmonic ones for the same sort of state without the inhibitor, so they leave out any entropy that crowding takes. Estimated vibrations come from a rule of ours, which turns a gas's rigid motions into soft vibrations and is fitted to calculated ones, so their prefactors are only typical ones. On 919 calculated states, most of them outside that fit, it misses the free energy's thermal part by 12% on average (about 13-fold in a rate at 280 °C), and by far more with bulky ligands, so it's shifted to match a like calculated state where there is one. Every site is taken to cover 0.2 nm², to match the calculated one, to ignore its neighbours and to trap each molecule that strikes it while it's empty. Desorption follows from that by detailed balance. “At once” marks a constant over kT/h, about 10¹³ s⁻¹, where this theory fails and no spread is given. A reaction's rate is how fast an unreacted site is converted for good, if that were its only reaction. A product can fall back until its by-product leaves, or until a further step uses it up, which is assumed to take a second. Only the time that a site spends unreacted is counted, so a rate can exceed that step's. A reaction with no barrier, whose product lies below the bound molecule, is taken straight from the gas, with no wait as that molecule, so its rate is an upper limit. A layer's group that leaves as a molecule counts as lost only once it's in the gas. An H atom that splits off an arriving molecule on a metal is assumed not to return. The rate includes the wait for a molecule, so it can't exceed the collisions, and methods that all reach that limit may still differ on the barrier. Tunnelling, other conformers and a weakly bound molecule's free gliding are left out, so the spread isn't the whole error. These are single steps on an ideal face, and not rates of growth.", "celsius": [150, 250, 350], "pressures_Pa": {"precursor": 10, "inhibitor": 100, "co-reactant": 100}}, "surfaces": {"Ru(0001)": {"is": "bare Ru(0001)", "work_function_eV": {"r²SCAN+rVV10": 5.15}}, "SiO₂": {"is": "amorphous SiO₂ with 4.1 OH per nm²", "note": "This is one patch of 1.5 nm² of one glass, whose sites differ from each other and from other patches'. It has strained small rings, and hollows about 5 Å deep.", "slab's_band_edges_from_the_vacuum_eV": {"r²SCAN+rVV10": {"highest_filled": -8.15, "lowest_empty": -1.93}, "HSE06-D3(BJ)": {"highest_filled": -9.09, "lowest_empty": -1.75}}}}, "precursor_on_the_clean_surfaces": {"Ru(0001)": {"cell": "1.01 nm², 64 atoms before the gas, 3×3 k-points and 540 eV", "doubts": ["Some of these results are doubtful; see the notes after them."], "whole_molecule": {"shortest_distances_Å": {"its O to the face's Ru": 2.13, "its Ru to the face's Ru": 2.78}, "its_most_stretched_bond": "Ru–O, by 17%", "bader_charge_of_the_bound_molecule_e": -1.9, "binding_energy_eV": {"r²SCAN+rVV10": -4.76, "rev-vdW-DF2": -4.09, "optB88-vdW": -4.15, "spread": "0.67 eV (14%)"}, "vibrations": "calculated", "desorption": {"log10_prefactor_per_second_at_250_C": 16.8, "log10_rate_constant_per_second": {"r²SCAN+rVV10": [-39.2, -28.5, -21.2], "rev-vdW-DF2": [-31.1, -21.9, -15.7], "optB88-vdW": [-31.9, -22.5, -16.2], "spread": [8.1, 6.6, 5.5]}}}, "fastest_reaction_by_r²SCAN+rVV10_at_250_C": {"equation": "RuO₄ → RuO₃* + O*", "doubts": ["Some of these results are doubtful; see the notes after them."], "sort": "scission of its Ru–O bond", "lengths_at_its_top_Å": {"Ru–O, parting": 2.31}, "bader_charge_of_the_gas's_atoms_at_its_end_e": -2.4, "barrier_eV": "Its top lies below the bound state that is given.", "top_eV": {"r²SCAN+rVV10": -5.26, "rev-vdW-DF2": -4.54, "optB88-vdW": -4.56, "spread": "0.72 eV (14%)"}, "reaction_energy_eV": {"r²SCAN+rVV10": -5.64, "rev-vdW-DF2": -4.83, "optB88-vdW": -4.86, "spread": "0.81 eV (14%)"}, "vibrations": "calculated", "notes_on_the_results": {"doubts": ["One of its bonds parts where no saddle was located, so its saddle is that of another stage.", "Its reaction energy is that of a lower form of the product, to which no way was calculated."]}}, "log10_rate_of_the_fastest_reaction_per_site_per_second": {"r²SCAN+rVV10": [4.3, 4.3, 4.2], "rev-vdW-DF2": [4.3, 4.3, 4.2], "optB88-vdW": [4.3, 4.3, 4.2], "spread": [0.0, 0.0, 0.0]}, "notes_on_the_results": {"doubts": ["The search for poses also met a reacted state (RuO₄ → RuO₂* + O* + O*) at about -6.7 eV in r²SCAN+rVV10, below the bound molecule and every product on the surface that is given. No path to it is given, so the molecule may be held more firmly than these values and rates suggest.", "One of its paths starts from a minimum at about -5.3 eV in r²SCAN+rVV10, which lies below the bound molecule but wasn't counted as whole. A molecule that settles there is held more firmly, and may face higher barriers, than is given."]}}, "SiO₂": {"cell": "1.45 nm², 101 atoms before the gas, 1×1 k-points and 540 eV", "whole_molecule": {"shortest_distances_Å": {"its Ru to the face's O": 3.24}, "bader_charge_of_the_bound_molecule_e": -0.02, "binding_energy_eV": {"r²SCAN+rVV10": -0.64, "rev-vdW-DF2": -0.49, "optB88-vdW": -0.7, "HSE06-D3(BJ)": -0.7, "ωB97M-V": -0.62, "spread": "0.21 eV (33%)"}, "vibrations": "calculated", "desorption": {"log10_prefactor_per_second_at_250_C": 15.2, "log10_rate_constant_per_second": {"r²SCAN+rVV10": [8.9, 10.1, 10.9], "rev-vdW-DF2": [10.6, 11.5, 12.1], "optB88-vdW": [8.2, 9.5, 10.4], "HSE06-D3(BJ)": [8.2, 9.6, 10.5], "ωB97M-V": [9.1, 10.3, 11.1], "spread": [2.4, 2.0, 1.7]}}}, "fastest_reaction_by_r²SCAN+rVV10_at_250_C": {"equation": "O–H* + RuO₄ → O–RuO₃(OH)*", "doubts": ["Some of these results are doubtful; see the notes after them."], "sort": "addition of the face's O–H to its oxo ligand", "lengths_at_its_top_Å": {"O–H, parting": 1.39, "H–O, forming": 1.07, "Ru–O, forming": 2.22}, "bader_charge_of_the_gas's_atoms_at_its_end_e": -0.1, "barrier_eV": {"r²SCAN+rVV10": 1.28, "rev-vdW-DF2": 1.2, "optB88-vdW": 1.24, "HSE06-D3(BJ)": 1.5, "ωB97M-V": 1.59, "spread": "0.39 eV (30%)"}, "top_eV": {"r²SCAN+rVV10": 0.64, "rev-vdW-DF2": 0.71, "optB88-vdW": 0.53, "HSE06-D3(BJ)": 0.81, "ωB97M-V": 0.97, "spread": "0.44 eV (69%)"}, "reaction_energy_eV": {"r²SCAN+rVV10": 0.51, "rev-vdW-DF2": 0.62, "optB88-vdW": 0.41, "HSE06-D3(BJ)": 0.64, "ωB97M-V": 0.67, "spread": "0.26 eV (51%)"}, "vibrations": "calculated", "log10_prefactor_per_second_at_250_C": 11.0, "notes_on_the_results": {"doubts": ["By r²SCAN+rVV10 at 250 °C its product mostly falls back, so its rate rests on the assumed further step, and would be higher if that is quicker."]}}, "log10_rate_of_the_fastest_reaction_per_site_per_second": {"r²SCAN+rVV10": [-19.1, -17.8, -16.9], "rev-vdW-DF2": [-20.4, -18.8, -17.7], "optB88-vdW": [-17.9, -16.8, -16.0], "HSE06-D3(BJ)": [-20.7, -19.1, -17.9], "ωB97M-V": [-21.1, -19.4, -18.2], "spread": [3.2, 2.6, 2.2]}}}, "inhibitor_on_the_clean_surfaces": {"Ru(0001)": {"cell": "1.01 nm², 64 atoms before the gas, 3×3 k-points and 510 eV", "whole_molecule": {"shortest_distances_Å": {"its C to the face's Ru": 2.15, "its N to the face's Ru": 2.27}, "its_most_stretched_bond": "C–C, by 4%", "bader_charge_of_the_bound_molecule_e": -0.35, "binding_energy_eV": {"r²SCAN+rVV10": -3.63, "rev-vdW-DF2": -3.11, "optB88-vdW": -2.86, "spread": "0.77 eV (21%)"}, "vibrations": "calculated", "desorption": {"log10_prefactor_per_second_at_250_C": 20.0, "log10_rate_constant_per_second": {"r²SCAN+rVV10": [-23.2, -14.9, -9.3], "rev-vdW-DF2": [-17.1, -9.9, -5.2], "optB88-vdW": [-14.1, -7.5, -3.1], "spread": [9.1, 7.4, 6.2]}}}, "fastest_reaction_by_r²SCAN+rVV10_at_250_C": {"equation": "PhNMe₂ → C₈H₁₀N* + H*, by C–H scission", "doubts": ["Some of these results are doubtful; see the notes after them."], "sort": "scission of one of its C–H bonds", "lengths_at_its_top_Å": {"C–H, parting": 1.44}, "bader_charge_of_the_gas's_atoms_at_its_end_e": -0.87, "barrier_eV": {"r²SCAN+rVV10": 0.75, "rev-vdW-DF2": 0.73, "optB88-vdW": 0.82, "spread": "0.09 eV (12%)"}, "top_eV": {"r²SCAN+rVV10": -2.87, "rev-vdW-DF2": -2.39, "optB88-vdW": -2.04, "spread": "0.83 eV (29%)"}, "reaction_energy_eV": {"r²SCAN+rVV10": -3.85, "rev-vdW-DF2": -3.3, "optB88-vdW": -2.95, "spread": "0.90 eV (23%)"}, "vibrations": "calculated", "log10_prefactor_per_second_at_250_C": 12.9, "notes_on_the_results": {"doubts": ["By r²SCAN+rVV10 at 250 °C its H could return within a second, so its rate holds only if that H is carried off."]}}, "log10_rate_of_the_fastest_reaction_per_site_per_second": {"r²SCAN+rVV10": [5.1, 5.3, 5.3], "rev-vdW-DF2": [5.2, 5.3, 5.3], "optB88-vdW": [4.5, 5.3, 5.3], "spread": [0.7, 0.0, 0.0]}}}, "inhibitor_layers": {"Ru(0001)": {"form": "a layer of C₈H₁₀N from PhNMe₂, held by C–Ru and N–Ru bonds (PhNMe₂ → C₈H₁₀N* + ½ H₂)", "molecules_in_the_cell": 3, "molecules_per_nm2": 1.9, "height_Å": 4.2, "bonds_to_the_face": {"N–Ru": {"for_each_molecule": 1.0, "mean_Å": 2.25}, "C–Ru": {"for_each_molecule": 7.0, "mean_Å": 2.24}}, "share_of_the_face_hidden_from_above": 0.9, "widest_opening_from_above_Å": 1.9, "widest_opening_with_one_missing_Å": 6.9, "energy_of_adding_the_first_eV": {"r²SCAN+rVV10": -3.36, "rev-vdW-DF2": -2.94, "optB88-vdW": -2.65, "spread": "0.71 eV (21%)"}, "loss_by_H₂": {"equation": "C₈H₁₀N* + H₂ → PhNMe₂ + H*", "doubts": ["Some of these results are doubtful; see the notes after them."], "top_eV": {"r²SCAN+rVV10": 0.34, "rev-vdW-DF2": 0.37, "optB88-vdW": 0.35, "spread": "0.03 eV (9%)"}, "note": "In r²SCAN+rVV10 its top is crossed far faster than this, and the rate is set by the escape of what leaves.", "reaction_energy_with_the_by_product_adsorbed_eV": {"r²SCAN+rVV10": -0.85, "rev-vdW-DF2": -0.67, "optB88-vdW": -0.64, "spread": "0.21 eV (25%)"}, "reaction_energy_with_the_by_product_in_the_gas_eV": {"r²SCAN+rVV10": 1.66, "rev-vdW-DF2": 1.42, "optB88-vdW": 1.28, "spread": "0.38 eV (23%)"}, "vibrations": "calculated", "log10_rate_per_molecule_per_second": {"r²SCAN+rVV10": [-13.0, -6.9, -3.9], "rev-vdW-DF2": [-8.2, -4.3, -1.9], "optB88-vdW": [-6.3, -3.0, -0.9], "spread": [6.7, 3.9, 3.0]}, "notes_on_the_results": {"doubts": ["Its saddle is very loose, or another motion's.", "The layer is crowded, in that its weakest molecule gains 1.3 eV less than a lone one in r²SCAN+rVV10. Any one molecule's loss can relieve that, so a fast loss may only thin the layer."]}}}, "SiO₂": {"no_layer": "No layer was built, since by r²SCAN+rVV10 the whole molecule leaves within a second even at 100 °C, and no reaction that was found would leave a lasting product within an hour at 1 kPa and up to 400 °C."}}, "precursor_on_a_full_layer": {"Ru(0001)": {"cell": "1.57 nm², with 157 atoms in the slab and its layer, 2×2 k-points and a cutoff of 540 eV", "not_searched": ["No further reaction was searched, since in the learned potential the precursor reacts freely with the face itself."], "whole_molecule": {"shortest_distances_Å": {"its O to the face's Ru": 1.97}, "height_of_its_Ru_above_the_undisturbed_layer's_highest_heavy_atom_Å": 0.4, "bader_charge_of_the_bound_molecule_e": -1.22, "binding_energy_eV": {"r²SCAN+rVV10": -2.67, "rev-vdW-DF2": -2.14, "optB88-vdW": -2.31, "spread": "0.53 eV (20%)"}, "vibrations": "estimated", "desorption": {"log10_prefactor_per_second_at_250_C": 17.7, "log10_rate_constant_per_second": {"r²SCAN+rVV10": [-13.9, -7.9, -3.8], "rev-vdW-DF2": [-7.5, -2.7, 0.6], "optB88-vdW": [-9.6, -4.4, -0.8], "spread": [6.4, 5.2, 4.4]}}}, "fastest_reaction_by_r²SCAN+rVV10_at_250_C": {"doubts": ["Some of these results are doubtful; see the notes after them."], "sort": "scission of its Ru–O bond", "lengths_at_its_top_Å": {"Ru–O, parting": 1.87}, "barrier_eV": {"r²SCAN+rVV10": 0.02, "rev-vdW-DF2": 0.09, "optB88-vdW": -0.07, "spread": "0.16 eV"}, "top_eV": {"r²SCAN+rVV10": -2.65, "rev-vdW-DF2": -2.04, "optB88-vdW": -2.38, "spread": "0.61 eV (23%)"}, "reaction_energy_eV": {"r²SCAN+rVV10": -4.08, "rev-vdW-DF2": -3.41, "optB88-vdW": -3.74, "spread": "0.67 eV (16%)"}, "vibrations": "from the clean face and estimated", "log10_prefactor_per_second_at_250_C": 13.2, "notes_on_the_results": {"doubts": ["A constrained structure stands in for its transition state, so its rate is rough.", "Its top is a structure with its reacting bonds held near the proposed lengths, since DFT's own scan from there met no smooth crest (a tenth of such scans rose by over 0.2 eV and then fell).", "The search moved inhibitors by up to 2.3 Å across the face, and the energies include that. No barrier to those moves was calculated, so the layer may block more than this shows.", "Other bonds changed too, or an inhibitor was pushed up, and the energies include that."]}}, "log10_rate_of_the_fastest_reaction_per_site_per_second": {"r²SCAN+rVV10": [4.3, 4.3, 4.2], "rev-vdW-DF2": [4.3, 4.3, 4.2], "optB88-vdW": [4.3, 4.3, 4.2], "spread": [0.0, 0.0, 0.0]}}}, "precursor_on_a_layer_with_one_molecule_missing": {"Ru(0001)": {"cell": "1.57 nm², with 138 atoms in the slab and its layer, 2×2 k-points and a cutoff of 540 eV", "not_searched": ["No further reaction was searched, since in the learned potential the precursor reacts freely with the face itself."], "whole_molecule": {"shortest_distances_Å": {"its O to the face's Ru": 1.95}, "height_of_its_Ru_above_the_undisturbed_layer's_highest_heavy_atom_Å": -0.5, "bader_charge_of_the_bound_molecule_e": -1.51, "binding_energy_eV": {"r²SCAN+rVV10": -4.78, "rev-vdW-DF2": -4.16, "optB88-vdW": -4.25, "spread": "0.62 eV (13%)"}, "vibrations": "estimated", "desorption": {"log10_prefactor_per_second_at_250_C": 17.7, "log10_rate_constant_per_second": {"r²SCAN+rVV10": [-39.1, -28.2, -20.8], "rev-vdW-DF2": [-31.6, -22.2, -15.8], "optB88-vdW": [-32.7, -23.0, -16.5], "spread": [7.5, 6.0, 5.0]}}}, "fastest_reaction_by_r²SCAN+rVV10_at_250_C": {"equation": "RuO₄ → its products* (Ru–O parted)", "doubts": ["Some of these results are doubtful; see the notes after them."], "sort": "the reaction of a pose as DFT relaxed it", "reaction_energy_eV": {"r²SCAN+rVV10": -6.22, "rev-vdW-DF2": -5.45, "optB88-vdW": -5.47, "spread": "0.77 eV (12%)"}, "vibrations": "estimated", "notes_on_the_results": {"doubts": ["No barrier was found on the path to its product, so its rate is an upper limit.", "That nothing hinders its way from the gas is the learned potential's finding alone."]}}, "log10_rate_of_the_fastest_reaction_per_site_per_second": {"r²SCAN+rVV10": [4.3, 4.3, 4.2], "rev-vdW-DF2": [4.3, 4.3, 4.2], "optB88-vdW": [4.3, 4.3, 4.2], "spread": [0.0, 0.0, 0.0]}, "other_reactions": [{"equation": "RuO₄ → RuO₃* + O*", "doubts": ["Some of these results are doubtful; see the notes after them."], "r²SCAN+rVV10": {"top_eV": -5.65, "reaction_energy_eV": -5.82}, "notes_on_the_results": {"doubts": ["Its saddle wasn't followed down to the reactants and the products."]}}]}}, "comparison": {"about": "These are calculated steps on ideal slabs, and no forecast of whether or where a film grows, even where the methods agree. A rule that we built on such steps called 22 of 50 published cases of selective deposition rightly (44%), where always saying “no selectivity” gets 25. What follows comes from the same states as the rates above. The precursor's uptake is how often an empty site gains it for at least a second. Where the bound molecule stays that long, every collision is assumed to count, less any that a calculated saddle before that state turns back. Otherwise it's the collisions times the chance of its likeliest reaction that leaves its central atom there. It has a range where a product can fall back or carry that atom off, or where the whole molecule, if it ignored its neighbours, would fill most sites but leaves within a second, as the further step that uses that state up takes a second or no time. Where r²SCAN+rVV10 has a by-product leave within that second, its calculated exit is the further step, and gives no range. By our own criterion the inhibitor stays where a lone molecule takes the layer's form within 100 s at 100 Pa, and then can't return to the gas within a second. A form that loses an H to a metal, or an acidic one to a bare metallic nitride's N or a metal's adsorbed O (whose hop to the metal is assumed), stays instead unless it's over 0.2 eV uphill in free energy, with that H adsorbed or gone as H₂ at 0.1 Pa, and always where we lack the H's energy. The layer is then taken to be complete, unless heat removes one of its molecules, or takes one over the top of a scission on a metal (other than a β hydrogen's), within a second, which may only thin it, and the precursor then has no rate. Nor has it where a form that wouldn't last crosses such a top, or loses one of two fragments other than H, sooner than it returns to the gas. Otherwise, where no form stays the surface is taken to be clean, though a few molecules may still break there, and where only another form does, whose layer wasn't calculated, the precursor has no rate. A layer is full by our own cut-off on what a further molecule gains, and a missing molecule's site is as it was before the inhibitor came. Further bonds, cross-links and reactions of a molecule's leftover ligands are left out, and only a few sorts of loss were searched. A form that has given off a by-product is assumed not to return, though on a hydroxylated oxide it might, by taking a neighbouring OH's proton.", "the_inhibitor's_fate": {"Ru(0001)": {"note": "These leave out its decomposition, which has no calculated rate.", "r²SCAN+rVV10": ["stays unless it decomposes", "stays unless it decomposes", "stays unless it decomposes"], "rev-vdW-DF2": ["stays unless it decomposes", "stays unless it decomposes", "stays unless it decomposes"], "optB88-vdW": ["stays unless it decomposes", "stays unless it decomposes", "stays unless it decomposes"]}, "SiO₂": {"r²SCAN+rVV10": ["doesn't stay", "doesn't stay", "doesn't stay"], "rev-vdW-DF2": ["doesn't stay", "doesn't stay", "doesn't stay"], "optB88-vdW": ["doesn't stay", "doesn't stay", "doesn't stay"], "HSE06-D3(BJ)": ["doesn't stay", "doesn't stay", "doesn't stay"], "ωB97M-V": ["doesn't stay", "doesn't stay", "doesn't stay"]}}, "log10_of_the_precursor's_uptake_on_Ru(0001)_over_that_on_SiO₂": {"without the inhibitor": {"r²SCAN+rVV10": ["11.3 to 23.4", "10.0 to 22.0", "9.1 to 21.1"], "rev-vdW-DF2": ["12.2 to 24.7", "10.7 to 23.1", "9.6 to 21.9"], "optB88-vdW": ["10.1 to 22.2", "9.0 to 21.1", "8.2 to 20.3"], "spread": [2.5, 2.0, 1.6]}}, "at_250_C": {"the inhibitor": "By r²SCAN+rVV10, on Ru(0001) the inhibitor stays unless it decomposes, and on SiO₂ it doesn't stay. On Ru(0001) no rate is given for the layer's loss by heat. The film's own surface is like Ru(0001), so in this model further doses of the inhibitor would fare on the film as they do there.", "without the inhibitor": "By r²SCAN+rVV10, on Ru(0001) the precursor binds by 4.8 eV and stays, and is assumed to be taken up at every collision, which is an upper limit, as any barrier on its way in is left out. On SiO₂ the precursor is taken up by reacting (O–H* + RuO₄ → O–RuO₃(OH)*), at under 10^-10 s⁻¹, or at about 10^-6 s⁻¹ if that product, which can fall back, is used up at once. Its calculated uptake is at least tenfold faster on Ru(0001) by all 3 methods."}}, "run_times": {"about": "Measured hours of all the calculations that this pair draws on, most of which other records share. A card is a GPU.", "programs": ["dft", "dft", "PET-MAD-S 1.6.0", "simple-dftd3 1.7"], "r²SCAN+rVV10": {"core_hours": 1574.43}, "rev-vdW-DF2": {"core_hours": 145.2}, "optB88-vdW": {"core_hours": 158.86}, "HSE06-D3(BJ)": {"core_hours": 0.04, "card_hours": 0.04}, "ωB97M-V": {"core_hours": 0.08, "card_hours": 0.07}, "searches, and other runs": {"core_hours": 295.8, "card_hours": 0.1}}}